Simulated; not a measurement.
{"material": "Ni₂Ga₃ on GaAs(110)", "family": "metallic compounds on III–V and II–VI semiconductors", "design": {"semiconductor": "GaAs", "face": "(110)", "contact": "Ni2Ga3"}, "name": "Ni₂Ga₃ on GaAs(110)", "semiconductor": "GaAs", "semiconductor_face": "(110)", "contact": "Ni2Ga3", "contact_structure": "relaxed from COD 7221118", "contact_space_group": "P-3m1", "spin": "none, so any magnetic order is left out", "terminating_element": null, "segregated_element": null, "method": "Periodic cells of alternating semiconductor and contact, each with two interfaces and its own orientation of the contact, which takes the strain. The learned potential PET-MAD chose each cell's endings and arrangement. Our DFT code then relaxed all but the semiconductor's middle in r²SCAN (PAW, 480 eV). A barrier joins r²SCAN's Fermi level to the bulk's HSE06 band edges through the electrostatic potential in that middle, with spin–orbit coupling in the valence edge. It and the interface energy are means of the cell's two interfaces. The interface energy is against the bulk semiconductor and the strained contact, whose strain energy is the learned potential's, at the chemical potentials given, which are in the middle of any range that is left free, and against the pure element for any added atoms. That with no reservoir has each cell at the potentials that favour it least, of those that the two crystals allow. A relaxation has settled once its forces are under 0.12 eV/Å and the next step promises under 0.03 eV, or once they are under 0.35 eV/Å and two steps have gained under 0.03 eV.", "check_against_measurements": {"summary": "This method failed its comparison with measurements on such contacts. Against 47 published barriers of cleanly laid contacts on III–V crystals, nearly all pure metals and two on an antimony-covered face, it was 0.30 eV off (root mean square), and 0.19 eV too low on average. The difference between two contacts on one crystal was 0.22 eV off, which is worse than the 0.17 eV of predicting none, though the difference between two semiconductors under one metal did beat that. These compounds, the ordered alloys and interface energies are unchecked. So these values are this method's, and aren't known to be a real contact's.", "properties": {}}, "notes": ["arsenic's chemical potential is against its layers as r²SCAN relaxed them, which lie much further apart than in grey arsenic", "every interface is clean and at 0 K; the search lets the outer 3 to 4 Å of each crystal mix, which for a reactive metal can take up most or all of the contact, as that may be only 11 Å thick", "the search is short and can miss the lowest arrangement, and the barriers have no image lowering or band bending", "the k-mesh is shifted to leave out the zone's centre, so states at a band's very edge aren't sampled; a negative barrier means that the Fermi level lies in the band, and its size is rough", "VASP supplied the band edges' small steps from the k-mesh to the true extrema, and the spin–orbit shift"], "electron_barrier_eV": 0.67, "hole_barrier_eV": 0.56, "hse06_band_gap_eV": 1.23, "interface_energy_J_per_m2": 1.17, "interface_energy_with_no_reservoir_J_per_m2": 1.19, "values_are": "means over the cells", "cells_without_a_result": 0, "barrier_standard_error_eV": 0.1, "barrier_standard_error_is": "from the 0.14 eV by which such a contact's cells usually scatter", "chemical_potentials_against_the_elements_eV": {"Ga": -0.35, "As": -0.55, "Ni": -0.53}, "cells": [{"contact_face": "(01-11)", "contact_strains_percent": [-0.3, -5.0], "area_angstrom2": 90.9, "formula": "As52Ga104Ni34", "electron_barrier_eV": 0.65, "hole_barrier_eV": 0.57, "interface_energy_J_per_m2": 1.15, "rough_electron_barriers_at_the_semiconductors_upper_and_lower_faces_from_the_field_in_its_middle_eV": [0.6, 0.71], "k_mesh": [4, 2, 1], "largest_force_eV_per_angstrom": 0.036, "relaxation_settled": true, "thickest_mixed_layer_angstrom": 0.0, "contact_atoms": 86, "contact_atoms_over_3.6_angstrom_from_the_semiconductors": 52, "structure_from_the_learned_potential": {"lattice_angstrom": [[8.019, 0.0, 0.0], [0.0, 11.341, 0.0], [-2.01, 4.368, 38.487]], "species": ["Ni", "Ni", "Ni", "Ni", "Ga", "Ga", "Ga", "Ga", "Ga", "Ga", "Ga", "Ga", "Ni", "Ni", "Ni", "Ni", "Ga", "Ga", "Ga", "Ga", "Ni", "Ni", "Ni", "Ni", "Ga", "Ga", "Ga", "Ga", "Ga", "Ga", "Ga", "Ga", "As", "As", "As", "As", "As", "As", "As", "As", "Ga", "Ga", "Ga", "Ga", "Ga", "Ga", "Ga", "Ga", "As", "As", "As", "As", "Ga", "As", "Ga", "As", "Ga", "As", "Ga", "As", "Ga", "As", "Ga", "As", "Ga", "As", "Ga", "As", "Ga", "As", "Ga", "As", "Ga", "As", "Ga", "As", "Ga", "As", "Ga", "As", "Ga", "As", "Ga", "As", "Ga", "As", "Ga", "As", "Ga", "As", "Ga", "As", "Ga", "As", "Ga", "As", "Ga", "As", "Ga", "As", "Ga", "As", "Ga", "As", "Ga", "As", "Ga", "As", "As", "As", "As", "As", "Ga", "Ga", "Ga", "Ga", "Ga", "Ga", "Ga", "Ga", "As", "As", "As", "As", "As", "As", "As", "As", "Ga", "Ga", "Ga", "Ga", "Ni", "Ni", "Ga", "Ga", "Ga", "Ga", "Ga", "Ga", "Ga", "Ga", "Ni", "Ni", "Ni", "Ni", "Ga", "Ga", "Ga", "Ga", "Ni", "Ni", "Ni", "Ni", "Ga", "Ga", "Ga", "Ga", "Ga", "Ga", "Ga", "Ga", "Ni", "Ni", "Ni", "Ni", "Ga", "Ga", "Ga", "Ga", "Ni", "Ni", "Ni", "Ni", "Ga", "Ga", "Ga", "Ga", "Ga", "Ga", "Ga", "Ga", "Ni", "Ni", "Ni", "Ni", "Ga", "Ga", "Ga", "Ga"], "cartesian_positions_angstrom": [[7.021, 7.775, -16.714], [5.011, 2.104, -16.714], [3.013, 7.776, -16.713], [1.001, 2.105, -16.712], [3.016, 0.686, -16.412], [5.008, 6.356, -16.413], [7.023, 0.685, -16.413], [0.995, 6.357, -16.412], [3.075, 9.708, -15.352], [7.084, 9.707, -15.352], [4.948, 4.037, -15.352], [0.938, 4.037, -15.352], [2.994, 2.547, -14.9], [5.03, 8.217, -14.897], [7.004, 2.547, -14.9], [1.021, 8.217, -14.897], [6.989, 7.046, -14.375], [2.98, 7.046, -14.375], [1.036, 1.381, -14.37], [5.046, 1.382, -14.37], [7.11, 11.57, -13.719], [0.915, 5.898, -13.718], [3.1, 11.57, -13.719], [4.925, 5.898, -13.718], [5.151, 10.249, -13.643], [1.141, 10.249, -13.643], [2.872, 4.575, -13.639], [6.882, 4.575, -13.639], [2.921, 2.265, -12.337], [6.93, 2.265, -12.337], [1.096, 7.935, -12.337], [5.106, 7.935, -12.338], [3.39, 9.943, -11.894], [7.399, 9.943, -11.894], [0.627, 4.271, -11.893], [4.637, 4.27, -11.893], [6.084, 1.429, -10.084], [2.074, 1.429, -10.084], [1.945, 7.103, -10.086], [5.955, 7.103, -10.086], [4.034, 11.326, -9.96], [0.024, 11.326, -9.96], [8.004, 5.659, -9.961], [3.994, 5.659, -9.961], [5.99, 2.828, -8.041], [1.98, 2.828, -8.041], [2.034, 8.497, -8.041], [6.043, 8.497, -8.041], [4.051, 9.902, -7.988], [3.973, 4.233, -7.99], [0.042, 9.902, -7.988], [7.983, 4.233, -7.991], [0.0, 0.0, -6.015], [6.015, 7.088, -6.015], [0.0, 5.671, -6.015], [6.015, 1.418, -6.015], [4.01, 0.0, -6.015], [2.005, 7.088, -6.015], [4.01, 5.671, -6.015], [2.005, 1.418, -6.015], [2.005, 2.835, -4.01], [0.0, 9.924, -4.01], [2.005, 8.506, -4.01], [0.0, 4.253, -4.01], [6.015, 2.835, -4.01], [4.01, 9.924, -4.01], [6.015, 8.506, -4.01], [4.01, 4.253, -4.01], [4.01, 5.671, -2.005], [2.005, 1.418, -2.005], [4.01, 11.341, -2.005], [2.005, 7.088, -2.005], [8.019, 5.671, -2.005], [6.015, 1.418, -2.005], [8.019, 11.341, -2.005], [6.015, 7.088, -2.005], [6.015, 8.506, 0.0], [4.01, 4.253, 0.0], [6.015, 2.835, 0.0], [4.01, 9.924, 0.0], [2.005, 8.506, 0.0], [0.0, 4.253, 0.0], [2.005, 2.835, 0.0], [0.0, 9.924, 0.0], [0.0, 0.0, 2.005], [6.015, 7.088, 2.005], [0.0, 5.671, 2.005], [6.015, 1.418, 2.005], [4.01, 0.0, 2.005], [2.005, 7.088, 2.005], [4.01, 5.671, 2.005], [2.005, 1.418, 2.005], [2.005, 2.835, 4.01], [0.0, 9.924, 4.01], [2.005, 8.506, 4.01], [0.0, 4.253, 4.01], [6.015, 2.835, 4.01], [4.01, 9.924, 4.01], [6.015, 8.506, 4.01], [4.01, 4.253, 4.01], [4.01, 5.671, 6.015], [2.005, 1.418, 6.015], [4.01, 0.0, 6.015], [2.005, 7.088, 6.015], [0.0, 5.671, 6.015], [6.015, 1.418, 6.015], [0.0, 0.0, 6.015], [6.015, 7.088, 6.015], [7.973, 9.892, 7.978], [0.042, 4.221, 7.979], [3.975, 9.908, 8.001], [4.04, 4.237, 8.0], [2.078, 2.823, 8.028], [5.936, 8.493, 8.029], [6.076, 2.83, 8.051], [1.939, 8.502, 8.05], [0.178, 11.355, 9.888], [7.838, 5.684, 9.89], [3.782, 5.689, 9.93], [4.233, 11.357, 9.933], [2.196, 1.402, 10.046], [5.82, 7.073, 10.048], [1.809, 7.117, 10.109], [6.206, 1.445, 10.111], [0.579, 10.166, 11.992], [7.436, 4.495, 11.996], [3.339, 4.493, 12.04], [4.678, 10.16, 12.042], [2.635, 2.179, 12.413], [5.373, 7.845, 12.417], [1.154, 7.817, 12.488], [6.853, 2.146, 12.491], [7.163, 6.473, 13.244], [0.851, 0.801, 13.245], [6.682, 10.759, 13.438], [1.334, 5.087, 13.439], [2.784, 10.678, 13.454], [5.23, 5.008, 13.454], [4.936, 2.658, 14.464], [3.073, 8.328, 14.468], [0.904, 2.747, 14.585], [7.106, 8.416, 14.588], [2.931, 1.364, 14.721], [5.081, 7.033, 14.723], [1.085, 7.022, 14.79], [6.928, 1.35, 14.794], [4.924, 11.608, 15.496], [3.088, 5.937, 15.498], [7.069, 5.872, 15.538], [0.944, 11.543, 15.538], [1.078, 4.662, 15.908], [6.935, 10.332, 15.908], [2.977, 10.318, 15.916], [5.036, 4.647, 15.916], [3.036, 3.169, 16.296], [4.974, 8.841, 16.296], [6.981, 3.176, 16.325], [1.029, 8.846, 16.325], [1.031, 6.513, 17.446], [2.974, 0.84, 17.444], [5.038, 6.511, 17.441], [6.981, 0.843, 17.446], [3.022, 5.068, 17.742], [4.99, 10.739, 17.742], [7.034, 5.069, 17.756], [0.979, 10.74, 17.756], [5.017, 3.879, 18.279], [7.0, 9.54, 18.262], [1.013, 3.869, 18.262], [2.997, 9.549, 18.278], [0.992, 8.388, 18.882], [3.011, 2.712, 18.876], [5.003, 8.383, 18.876], [7.022, 2.718, 18.883], [3.008, 6.929, 19.209], [5.004, 1.26, 19.209], [7.019, 6.932, 19.212], [0.991, 1.262, 19.212], [3.008, 4.615, 20.305], [5.005, 10.286, 20.305], [7.02, 4.616, 20.312], [0.993, 10.287, 20.311], [5.013, 3.17, 20.622], [7.009, 8.843, 20.621], [1.004, 3.172, 20.621], [3.0, 8.84, 20.621], [7.024, 1.982, 21.208], [0.99, 7.653, 21.208], [3.013, 1.983, 21.206], [5.001, 7.654, 21.206]]}, "structure_relaxed_in_r2scan": {"lattice_angstrom": [[8.019, 0.0, 0.0], [0.0, 11.341, 0.0], [-2.009, 4.379, 38.505]], "species": ["Ni", "Ni", "Ni", "Ni", "Ga", "Ga", "Ga", "Ga", "Ga", "Ga", "Ga", "Ga", "Ni", "Ni", "Ni", "Ni", "Ga", "Ga", "Ga", "Ga", "Ni", "Ni", "Ni", "Ni", "Ga", "Ga", "Ga", "Ga", "Ga", "Ga", "Ga", "Ga", "As", "As", "As", "As", "As", "As", "As", "As", "Ga", "Ga", "Ga", "Ga", "Ga", "Ga", "Ga", "Ga", "As", "As", "As", "As", "Ga", "As", "Ga", "As", "Ga", "As", "Ga", "As", "Ga", "As", "Ga", "As", "Ga", "As", "Ga", "As", "Ga", "As", "Ga", "As", "Ga", "As", "Ga", "As", "Ga", "As", "Ga", "As", "Ga", "As", "Ga", "As", "Ga", "As", "Ga", "As", "Ga", "As", "Ga", "As", "Ga", "As", "Ga", "As", "Ga", "As", "Ga", "As", "Ga", "As", "Ga", "As", "Ga", "As", "Ga", "As", "As", "As", "As", "As", "Ga", "Ga", "Ga", "Ga", "Ga", "Ga", "Ga", "Ga", "As", "As", "As", "As", "As", "As", "As", "As", "Ga", "Ga", "Ga", "Ga", "Ni", "Ni", "Ga", "Ga", "Ga", "Ga", "Ga", "Ga", "Ga", "Ga", "Ni", "Ni", "Ni", "Ni", "Ga", "Ga", "Ga", "Ga", "Ni", "Ni", "Ni", "Ni", "Ga", "Ga", "Ga", "Ga", "Ga", "Ga", "Ga", "Ga", "Ni", "Ni", "Ni", "Ni", "Ga", "Ga", "Ga", "Ga", "Ni", "Ni", "Ni", "Ni", "Ga", "Ga", "Ga", "Ga", "Ga", "Ga", "Ga", "Ga", "Ni", "Ni", "Ni", "Ni", "Ga", "Ga", "Ga", "Ga"], "cartesian_positions_angstrom": [[7.019, 7.758, -16.738], [5.01, 2.087, -16.738], [3.01, 7.756, -16.733], [1.0, 2.086, -16.733], [3.018, 0.66, -16.402], [5.002, 6.332, -16.405], [7.028, 0.661, -16.405], [0.992, 6.331, -16.402], [3.056, 9.703, -15.37], [7.063, 9.703, -15.372], [4.966, 4.033, -15.372], [0.954, 4.033, -15.37], [3.002, 2.573, -14.939], [5.017, 8.24, -14.934], [7.013, 2.57, -14.934], [1.008, 8.243, -14.939], [6.984, 7.048, -14.41], [2.974, 7.048, -14.408], [1.036, 1.378, -14.407], [5.045, 1.379, -14.409], [7.101, 11.589, -13.722], [0.918, 5.916, -13.724], [3.092, 11.587, -13.725], [4.928, 5.918, -13.721], [5.142, 10.252, -13.654], [1.13, 10.251, -13.657], [2.88, 4.58, -13.656], [6.887, 4.581, -13.653], [2.909, 2.243, -12.349], [6.922, 2.243, -12.346], [1.103, 7.914, -12.349], [5.109, 7.914, -12.346], [3.41, 9.927, -11.887], [7.419, 9.926, -11.886], [0.6, 4.257, -11.886], [4.61, 4.256, -11.886], [6.094, 1.436, -10.073], [2.084, 1.436, -10.074], [1.927, 7.108, -10.074], [5.936, 7.108, -10.073], [4.05, 11.326, -9.962], [0.039, 11.324, -9.961], [7.981, 5.656, -9.962], [3.972, 5.655, -9.961], [5.994, 2.832, -8.04], [1.984, 2.831, -8.04], [2.027, 8.502, -8.04], [6.036, 8.502, -8.039], [4.043, 9.908, -7.984], [3.978, 4.238, -7.984], [0.033, 9.908, -7.983], [7.988, 4.239, -7.984], [0.0, 0.0, -6.015], [6.015, 7.088, -6.015], [0.0, 5.671, -6.015], [6.015, 1.418, -6.015], [4.01, 0.0, -6.015], [2.005, 7.088, -6.015], [4.01, 5.671, -6.015], [2.005, 1.418, -6.015], [2.005, 2.835, -4.01], [0.0, 9.924, -4.01], [2.005, 8.506, -4.01], [0.0, 4.253, -4.01], [6.015, 2.835, -4.01], [4.01, 9.924, -4.01], [6.015, 8.506, -4.01], [4.01, 4.253, -4.01], [4.01, 5.671, -2.005], [2.005, 1.418, -2.005], [4.01, 11.341, -2.005], [2.005, 7.088, -2.005], [8.019, 5.671, -2.005], [6.015, 1.418, -2.005], [8.019, 11.341, -2.005], [6.015, 7.088, -2.005], [6.015, 8.506, 0.0], [4.01, 4.253, 0.0], [6.015, 2.835, 0.0], [4.01, 9.924, 0.0], [2.005, 8.506, 0.0], [0.0, 4.253, 0.0], [2.005, 2.835, 0.0], [0.0, 9.924, 0.0], [0.0, 0.0, 2.005], [6.015, 7.088, 2.005], [0.0, 5.671, 2.005], [6.015, 1.418, 2.005], [4.01, 0.0, 2.005], [2.005, 7.088, 2.005], [4.01, 5.671, 2.005], [2.005, 1.418, 2.005], [2.005, 2.835, 4.01], [0.0, 9.924, 4.01], [2.005, 8.506, 4.01], [0.0, 4.253, 4.01], [6.015, 2.835, 4.01], [4.01, 9.924, 4.01], [6.015, 8.506, 4.01], [4.01, 4.253, 4.01], [4.01, 5.671, 6.015], [2.005, 1.418, 6.015], [4.01, 0.0, 6.015], [2.005, 7.088, 6.015], [0.0, 5.671, 6.015], [6.015, 1.418, 6.015], [0.0, 0.0, 6.015], [6.015, 7.088, 6.015], [7.97, 9.898, 7.975], [0.047, 4.228, 7.975], [3.973, 9.911, 7.998], [4.044, 4.24, 7.998], [2.081, 2.824, 8.035], [5.935, 8.494, 8.036], [6.08, 2.834, 8.054], [1.937, 8.505, 8.054], [0.178, 11.372, 9.885], [7.838, 5.702, 9.886], [3.772, 5.698, 9.927], [4.243, 11.367, 9.927], [2.205, 1.413, 10.049], [5.81, 7.084, 10.05], [1.807, 7.135, 10.109], [6.208, 1.464, 10.109], [0.576, 10.153, 11.972], [7.437, 4.483, 11.973], [3.319, 4.514, 12.054], [4.694, 10.184, 12.055], [2.663, 2.185, 12.44], [5.346, 7.856, 12.442], [1.144, 7.815, 12.505], [6.869, 2.143, 12.505], [7.149, 6.486, 13.206], [0.862, 0.815, 13.207], [6.71, 10.75, 13.436], [1.303, 5.079, 13.436], [2.78, 10.679, 13.447], [5.232, 5.008, 13.448], [4.953, 2.634, 14.445], [3.059, 8.304, 14.444], [0.932, 2.714, 14.616], [7.078, 8.385, 14.616], [2.946, 1.338, 14.748], [5.065, 7.009, 14.748], [1.062, 6.999, 14.814], [6.949, 1.328, 14.814], [4.936, 11.591, 15.48], [3.075, 5.921, 15.481], [7.055, 5.859, 15.531], [0.957, 11.53, 15.531], [1.066, 4.645, 15.912], [6.945, 10.316, 15.912], [2.992, 10.29, 15.905], [5.02, 4.62, 15.905], [3.046, 3.171, 16.291], [4.965, 8.842, 16.291], [6.98, 3.179, 16.31], [1.031, 8.849, 16.31], [1.022, 6.525, 17.417], [2.968, 0.85, 17.406], [5.044, 6.521, 17.406], [6.989, 0.854, 17.417], [3.018, 5.07, 17.742], [4.994, 10.741, 17.742], [7.034, 5.062, 17.758], [0.978, 10.733, 17.758], [5.013, 3.882, 18.271], [6.998, 9.539, 18.258], [1.014, 3.868, 18.258], [2.998, 9.552, 18.271], [0.997, 8.382, 18.886], [3.006, 2.704, 18.882], [5.006, 8.375, 18.882], [7.015, 2.712, 18.886], [3.016, 6.938, 19.186], [4.996, 1.268, 19.186], [7.02, 6.939, 19.193], [0.991, 1.268, 19.193], [3.002, 4.61, 20.297], [5.01, 10.281, 20.296], [7.016, 4.612, 20.302], [0.996, 10.282, 20.302], [5.005, 3.166, 20.614], [7.013, 8.837, 20.613], [0.999, 3.166, 20.613], [3.007, 8.836, 20.614], [7.019, 1.967, 21.197], [0.992, 7.638, 21.197], [3.01, 1.97, 21.2], [5.002, 7.64, 21.2]]}}, {"contact_face": "(10-11)", "contact_strains_percent": [-0.3, -5.0], "area_angstrom2": 90.9, "formula": "As52Ga112Ni40", "electron_barrier_eV": 0.68, "hole_barrier_eV": 0.55, "interface_energy_J_per_m2": 1.2, "rough_electron_barriers_at_the_semiconductors_upper_and_lower_faces_from_the_field_in_its_middle_eV": [0.74, 0.61], "k_mesh": [4, 2, 1], "largest_force_eV_per_angstrom": 0.036, "relaxation_settled": true, "thickest_mixed_layer_angstrom": 0.0, "contact_atoms": 100, "contact_atoms_over_3.6_angstrom_from_the_semiconductors": 68, "structure_from_the_learned_potential": {"lattice_angstrom": [[8.019, 0.0, 0.0], [0.0, 11.341, 0.0], [3.986, -2.824, 40.948]], "species": ["Ga", "Ga", "Ga", "Ga", "Ga", "Ga", "Ga", "Ga", "Ga", "Ga", "Ga", "Ga", "Ni", "Ni", "Ni", "Ni", "Ni", "Ni", "Ni", "Ni", "Ga", "Ga", "Ga", "Ga", "Ga", "Ga", "Ga", "Ga", "Ga", "Ga", "Ga", "Ga", "Ga", "Ga", "Ga", "Ga", "As", "As", "As", "As", "As", "As", "As", "As", "Ga", "Ga", "Ga", "Ga", "Ga", "Ga", "Ga", "Ga", "As", "As", "As", "As", "Ga", "As", "Ga", "As", "Ga", "As", "Ga", "As", "Ga", "As", "Ga", "As", "Ga", "As", "Ga", "As", "Ga", "As", "Ga", "As", "Ga", "As", "Ga", "As", "Ga", "As", "Ga", "As", "Ga", "As", "Ga", "As", "Ga", "As", "Ga", "As", "Ga", "As", "Ga", "As", "Ga", "As", "Ga", "As", "Ga", "As", "Ga", "As", "Ga", "As", "Ga", "As", "Ga", "As", "Ga", "As", "As", "As", "As", "As", "Ga", "Ga", "Ga", "Ga", "Ga", "Ga", "Ga", "Ga", "As", "As", "As", "As", "As", "As", "As", "As", "Ga", "Ga", "Ga", "Ga", "Ni", "Ni", "Ni", "Ni", "Ni", "Ni", "Ni", "Ni", "Ga", "Ga", "Ga", "Ga", "Ga", "Ga", "Ga", "Ga", "Ga", "Ga", "Ga", "Ga", "Ni", "Ni", "Ni", "Ni", "Ni", "Ni", "Ni", "Ni", "Ga", "Ga", "Ga", "Ga", "Ga", "Ga", "Ga", "Ga", "Ga", "Ga", "Ga", "Ga", "Ni", "Ni", "Ni", "Ni", "Ni", "Ni", "Ni", "Ni", "Ga", "Ga", "Ga", "Ga", "Ga", "Ga", "Ga", "Ga", "Ga", "Ga", "Ga", "Ga", "Ni", "Ni", "Ni", "Ni", "Ni", "Ni", "Ni", "Ni"], "cartesian_positions_angstrom": [[7.008, 3.518, -17.269], [2.998, 3.518, -17.269], [1.028, 9.189, -17.27], [5.038, 9.189, -17.27], [0.945, 5.47, -17.262], [4.955, 5.47, -17.262], [3.078, 11.14, -17.263], [7.088, 11.14, -17.263], [1.048, 1.475, -17.132], [6.984, 7.145, -17.132], [5.058, 1.475, -17.132], [2.974, 7.145, -17.131], [7.054, 9.227, -15.824], [0.981, 3.557, -15.824], [3.045, 9.227, -15.824], [4.991, 3.557, -15.824], [2.882, 5.286, -15.636], [6.892, 5.286, -15.636], [5.154, 10.957, -15.637], [1.144, 10.957, -15.637], [3.049, 3.202, -14.479], [7.058, 3.202, -14.479], [0.978, 8.872, -14.485], [4.988, 8.872, -14.485], [1.096, 1.57, -14.263], [6.936, 7.24, -14.262], [5.106, 1.57, -14.263], [2.927, 7.24, -14.262], [0.858, 5.44, -14.22], [4.868, 5.44, -14.22], [7.177, 11.112, -14.221], [3.167, 11.112, -14.221], [1.978, 2.76, -12.041], [6.046, 8.438, -12.042], [5.988, 2.76, -12.041], [2.036, 8.438, -12.042], [0.086, 4.29, -12.036], [4.095, 4.29, -12.036], [7.943, 9.965, -12.035], [3.933, 9.965, -12.035], [5.943, 7.073, -10.028], [1.934, 7.073, -10.028], [6.093, 1.401, -10.024], [2.083, 1.401, -10.024], [7.956, 5.671, -10.021], [3.946, 5.671, -10.021], [0.07, 11.341, -10.018], [4.08, 11.341, -10.018], [6.017, 8.507, -8.015], [2.007, 8.507, -8.015], [6.016, 2.838, -8.015], [2.007, 2.838, -8.015], [8.013, 4.25, -8.025], [4.003, 4.25, -8.025], [4.02, 9.92, -8.024], [0.011, 9.92, -8.024], [0.0, 0.0, -6.015], [6.015, 7.088, -6.015], [0.0, 5.671, -6.015], [6.015, 1.418, -6.015], [4.01, 0.0, -6.015], [2.005, 7.088, -6.015], [4.01, 5.671, -6.015], [2.005, 1.418, -6.015], [2.005, 2.835, -4.01], [0.0, 9.924, -4.01], [2.005, 8.506, -4.01], [0.0, 4.253, -4.01], [6.015, 2.835, -4.01], [4.01, 9.924, -4.01], [6.015, 8.506, -4.01], [4.01, 4.253, -4.01], [4.01, 5.671, -2.005], [2.005, 1.418, -2.005], [4.01, 11.341, -2.005], [2.005, 7.088, -2.005], [8.019, 5.671, -2.005], [6.015, 1.418, -2.005], [8.019, 11.341, -2.005], [6.015, 7.088, -2.005], [6.015, 8.506, 0.0], [4.01, 4.253, 0.0], [6.015, 2.835, 0.0], [4.01, 9.924, 0.0], [2.005, 8.506, 0.0], [0.0, 4.253, 0.0], [2.005, 2.835, 0.0], [0.0, 9.924, 0.0], [0.0, 0.0, 2.005], [6.015, 7.088, 2.005], [0.0, 5.671, 2.005], [6.015, 1.418, 2.005], [4.01, 0.0, 2.005], [2.005, 7.088, 2.005], [4.01, 5.671, 2.005], [2.005, 1.418, 2.005], [2.005, 2.835, 4.01], [0.0, 9.924, 4.01], [2.005, 8.506, 4.01], [0.0, 4.253, 4.01], [6.015, 2.835, 4.01], [4.01, 9.924, 4.01], [6.015, 8.506, 4.01], [4.01, 4.253, 4.01], [4.01, 5.671, 6.015], [2.005, 1.418, 6.015], [4.01, 0.0, 6.015], [2.005, 7.088, 6.015], [0.0, 5.671, 6.015], [6.015, 1.418, 6.015], [0.0, 0.0, 6.015], [6.015, 7.088, 6.015], [4.046, 4.237, 8.009], [7.98, 9.908, 8.008], [0.036, 4.237, 8.009], [3.97, 9.908, 8.008], [1.951, 8.504, 8.023], [5.96, 8.504, 8.022], [6.065, 2.832, 8.024], [2.055, 2.832, 8.024], [4.21, 11.316, 9.986], [3.804, 5.646, 9.986], [0.201, 11.316, 9.986], [7.814, 5.646, 9.986], [2.157, 1.419, 10.035], [1.848, 7.091, 10.034], [5.858, 7.092, 10.034], [6.167, 1.42, 10.035], [4.752, 10.099, 12.106], [7.257, 4.436, 12.107], [3.248, 4.436, 12.107], [0.743, 10.099, 12.106], [2.454, 7.976, 12.276], [6.463, 7.976, 12.276], [1.56, 2.304, 12.28], [5.569, 2.304, 12.28], [6.848, 10.062, 13.409], [2.839, 10.062, 13.409], [5.159, 4.391, 13.41], [1.149, 4.39, 13.41], [0.949, 0.467, 13.685], [4.958, 0.467, 13.685], [3.037, 6.139, 13.689], [7.047, 6.139, 13.689], [1.024, 6.274, 14.925], [6.97, 0.603, 14.924], [2.961, 0.603, 14.924], [5.034, 6.273, 14.926], [0.996, 2.583, 14.97], [2.986, 8.254, 14.97], [6.995, 8.255, 14.971], [5.006, 2.583, 14.97], [7.05, 4.256, 15.124], [0.943, 9.928, 15.123], [4.952, 9.928, 15.123], [3.039, 4.256, 15.124], [4.982, 0.665, 16.371], [0.972, 0.665, 16.371], [7.023, 6.335, 16.371], [3.013, 6.335, 16.372], [0.985, 8.055, 16.562], [4.994, 8.055, 16.562], [7.01, 2.384, 16.562], [3.0, 2.383, 16.562], [0.987, 10.158, 17.877], [4.997, 10.158, 17.877], [2.994, 4.487, 17.877], [7.003, 4.487, 17.877], [5.004, 2.472, 17.93], [0.994, 2.472, 17.93], [6.999, 8.143, 17.93], [2.99, 8.143, 17.93], [2.986, 0.469, 17.96], [6.996, 0.469, 17.959], [5.003, 6.14, 17.96], [0.993, 6.14, 17.959], [2.996, 2.571, 19.284], [7.006, 2.571, 19.284], [4.997, 8.242, 19.284], [0.987, 8.242, 19.284], [2.996, 9.974, 19.466], [7.006, 9.974, 19.466], [4.995, 4.303, 19.466], [0.986, 4.303, 19.466], [2.988, 0.721, 20.757], [6.998, 0.721, 20.756], [5.0, 6.392, 20.756], [0.99, 6.392, 20.756], [6.996, 4.385, 20.834], [2.986, 4.385, 20.835], [0.995, 10.055, 20.835], [5.005, 10.055, 20.835], [4.994, 2.391, 20.887], [0.985, 2.391, 20.887], [7.002, 8.061, 20.887], [2.993, 8.061, 20.887], [4.986, 4.488, 22.187], [0.977, 4.488, 22.187], [7.014, 10.159, 22.187], [3.005, 10.159, 22.188], [4.987, 0.545, 22.368], [0.977, 0.545, 22.368], [7.011, 6.215, 22.367], [3.002, 6.215, 22.367]]}, "structure_relaxed_in_r2scan": {"lattice_angstrom": [[8.019, 0.0, 0.0], [0.0, 11.341, 0.0], [3.989, -2.848, 40.956]], "species": ["Ga", "Ga", "Ga", "Ga", "Ga", "Ga", "Ga", "Ga", "Ga", "Ga", "Ga", "Ga", "Ni", "Ni", "Ni", "Ni", "Ni", "Ni", "Ni", "Ni", "Ga", "Ga", "Ga", "Ga", "Ga", "Ga", "Ga", "Ga", "Ga", "Ga", "Ga", "Ga", "Ga", "Ga", "Ga", "Ga", "As", "As", "As", "As", "As", "As", "As", "As", "Ga", "Ga", "Ga", "Ga", "Ga", "Ga", "Ga", "Ga", "As", "As", "As", "As", "Ga", "As", "Ga", "As", "Ga", "As", "Ga", "As", "Ga", "As", "Ga", "As", "Ga", "As", "Ga", "As", "Ga", "As", "Ga", "As", "Ga", "As", "Ga", "As", "Ga", "As", "Ga", "As", "Ga", "As", "Ga", "As", "Ga", "As", "Ga", "As", "Ga", "As", "Ga", "As", "Ga", "As", "Ga", "As", "Ga", "As", "Ga", "As", "Ga", "As", "Ga", "As", "Ga", "As", "Ga", "As", "As", "As", "As", "As", "Ga", "Ga", "Ga", "Ga", "Ga", "Ga", "Ga", "Ga", "As", "As", "As", "As", "As", "As", "As", "As", "Ga", "Ga", "Ga", "Ga", "Ni", "Ni", "Ni", "Ni", "Ni", "Ni", "Ni", "Ni", "Ga", "Ga", "Ga", "Ga", "Ga", "Ga", "Ga", "Ga", "Ga", "Ga", "Ga", "Ga", "Ni", "Ni", "Ni", "Ni", "Ni", "Ni", "Ni", "Ni", "Ga", "Ga", "Ga", "Ga", "Ga", "Ga", "Ga", "Ga", "Ga", "Ga", "Ga", "Ga", "Ni", "Ni", "Ni", "Ni", "Ni", "Ni", "Ni", "Ni", "Ga", "Ga", "Ga", "Ga", "Ga", "Ga", "Ga", "Ga", "Ga", "Ga", "Ga", "Ga", "Ni", "Ni", "Ni", "Ni", "Ni", "Ni", "Ni", "Ni"], "cartesian_positions_angstrom": [[6.991, 3.537, -17.289], [2.981, 3.537, -17.289], [1.04, 9.208, -17.289], [5.049, 9.208, -17.289], [0.923, 5.467, -17.26], [4.932, 5.467, -17.26], [3.097, 11.138, -17.26], [7.107, 11.138, -17.26], [1.055, 1.465, -17.149], [6.975, 7.136, -17.15], [5.065, 1.465, -17.149], [2.966, 7.136, -17.15], [7.078, 9.203, -15.844], [0.953, 3.532, -15.844], [3.068, 9.203, -15.844], [4.962, 3.532, -15.844], [2.826, 5.277, -15.636], [6.835, 5.277, -15.636], [5.204, 10.948, -15.636], [1.194, 10.948, -15.636], [3.011, 3.148, -14.544], [7.021, 3.148, -14.544], [1.01, 8.818, -14.545], [5.02, 8.818, -14.545], [1.061, 1.565, -14.274], [6.97, 7.236, -14.275], [5.07, 1.565, -14.274], [2.961, 7.236, -14.275], [0.811, 5.424, -14.22], [4.821, 5.424, -14.22], [7.219, 11.095, -14.221], [3.209, 11.095, -14.221], [1.968, 2.768, -12.048], [6.054, 8.442, -12.049], [5.978, 2.768, -12.048], [2.045, 8.442, -12.049], [0.074, 4.307, -12.022], [4.084, 4.307, -12.022], [7.949, 9.98, -12.021], [3.94, 9.98, -12.021], [5.952, 7.082, -10.017], [1.942, 7.082, -10.017], [6.079, 1.412, -10.015], [2.07, 1.412, -10.015], [7.962, 5.678, -10.006], [3.953, 5.678, -10.006], [0.059, 11.349, -10.004], [4.068, 11.349, -10.004], [6.017, 8.51, -8.02], [2.007, 8.51, -8.02], [6.013, 2.84, -8.019], [2.004, 2.84, -8.019], [8.012, 4.253, -8.014], [4.002, 4.253, -8.014], [4.019, 9.922, -8.013], [0.009, 9.922, -8.013], [0.0, 0.0, -6.015], [6.015, 7.088, -6.015], [0.0, 5.671, -6.015], [6.015, 1.418, -6.015], [4.01, 0.0, -6.015], [2.005, 7.088, -6.015], [4.01, 5.671, -6.015], [2.005, 1.418, -6.015], [2.005, 2.835, -4.01], [0.0, 9.924, -4.01], [2.005, 8.506, -4.01], [0.0, 4.253, -4.01], [6.015, 2.835, -4.01], [4.01, 9.924, -4.01], [6.015, 8.506, -4.01], [4.01, 4.253, -4.01], [4.01, 5.671, -2.005], [2.005, 1.418, -2.005], [4.01, 11.341, -2.005], [2.005, 7.088, -2.005], [8.019, 5.671, -2.005], [6.015, 1.418, -2.005], [8.019, 11.341, -2.005], [6.015, 7.088, -2.005], [6.015, 8.506, 0.0], [4.01, 4.253, 0.0], [6.015, 2.835, 0.0], [4.01, 9.924, 0.0], [2.005, 8.506, 0.0], [0.0, 4.253, 0.0], [2.005, 2.835, 0.0], [0.0, 9.924, 0.0], [0.0, 0.0, 2.005], [6.015, 7.088, 2.005], [0.0, 5.671, 2.005], [6.015, 1.418, 2.005], [4.01, 0.0, 2.005], [2.005, 7.088, 2.005], [4.01, 5.671, 2.005], [2.005, 1.418, 2.005], [2.005, 2.835, 4.01], [0.0, 9.924, 4.01], [2.005, 8.506, 4.01], [0.0, 4.253, 4.01], [6.015, 2.835, 4.01], [4.01, 9.924, 4.01], [6.015, 8.506, 4.01], [4.01, 4.253, 4.01], [4.01, 5.671, 6.015], [2.005, 1.418, 6.015], [4.01, 0.0, 6.015], [2.005, 7.088, 6.015], [0.0, 5.671, 6.015], [6.015, 1.418, 6.015], [0.0, 0.0, 6.015], [6.015, 7.088, 6.015], [4.049, 4.244, 8.007], [7.976, 9.914, 8.006], [0.04, 4.244, 8.007], [3.966, 9.914, 8.006], [1.949, 8.51, 8.021], [5.958, 8.51, 8.021], [6.067, 2.838, 8.023], [2.057, 2.838, 8.023], [4.199, 11.315, 9.996], [3.812, 5.645, 9.996], [0.189, 11.315, 9.996], [7.822, 5.645, 9.996], [2.151, 1.422, 10.02], [1.851, 7.095, 10.019], [5.86, 7.095, 10.019], [6.161, 1.422, 10.02], [4.733, 10.103, 12.106], [7.273, 4.436, 12.106], [3.263, 4.436, 12.106], [0.724, 10.103, 12.106], [2.398, 7.981, 12.273], [6.408, 7.981, 12.273], [1.608, 2.307, 12.276], [5.617, 2.307, 12.276], [6.829, 10.067, 13.42], [2.819, 10.067, 13.42], [5.176, 4.394, 13.42], [1.166, 4.394, 13.42], [0.947, 0.498, 13.679], [4.957, 0.498, 13.679], [3.036, 6.168, 13.68], [7.046, 6.168, 13.68], [1.024, 6.278, 14.928], [6.968, 0.609, 14.928], [2.958, 0.609, 14.928], [5.034, 6.278, 14.928], [0.99, 2.59, 14.98], [2.992, 8.261, 14.98], [7.001, 8.261, 14.98], [5.0, 2.59, 14.98], [7.058, 4.272, 15.114], [0.934, 9.942, 15.113], [4.944, 9.942, 15.113], [3.049, 4.272, 15.114], [4.979, 0.667, 16.378], [0.969, 0.667, 16.378], [7.022, 6.338, 16.379], [3.012, 6.338, 16.379], [0.99, 8.063, 16.564], [5.0, 8.063, 16.564], [7.001, 2.392, 16.565], [2.991, 2.392, 16.565], [0.989, 10.16, 17.878], [4.999, 10.16, 17.878], [2.991, 4.489, 17.879], [7.0, 4.489, 17.879], [5.0, 2.477, 17.92], [0.991, 2.477, 17.92], [7.0, 8.148, 17.919], [2.99, 8.148, 17.919], [2.986, 0.47, 17.947], [6.996, 0.47, 17.947], [5.004, 6.14, 17.947], [0.994, 6.14, 17.947], [2.997, 2.568, 19.282], [7.007, 2.568, 19.282], [4.993, 8.239, 19.282], [0.983, 8.239, 19.282], [2.996, 9.964, 19.469], [7.005, 9.964, 19.469], [4.994, 4.294, 19.47], [0.984, 4.294, 19.47], [2.99, 0.706, 20.751], [7.0, 0.706, 20.751], [4.998, 6.377, 20.751], [0.988, 6.377, 20.751], [6.997, 4.374, 20.84], [2.987, 4.374, 20.84], [0.992, 10.045, 20.84], [5.002, 10.045, 20.84], [5.003, 2.376, 20.883], [0.993, 2.376, 20.883], [6.996, 8.047, 20.883], [2.986, 8.047, 20.883], [4.987, 4.468, 22.191], [0.977, 4.468, 22.191], [7.012, 10.139, 22.191], [3.002, 10.139, 22.191], [4.981, 0.53, 22.365], [0.971, 0.53, 22.365], [7.018, 6.201, 22.365], [3.008, 6.201, 22.365]]}}], "notes_on_the_results": {"notes": ["the calculated gap is 0.2 to 0.4 eV narrower than the measured one"]}, "run_times": ["structure search with the learned potential PET-MAD, 2 runs (190 to 204 atoms): 654 to 897 s each on 16 vCPUs (AMD EPYC, Intel Xeon).", "r²SCAN relaxation in our DFT code, 2 runs (190 to 204 atoms): 288 to 316 s each on 60 vCPUs (AMD EPYC, Intel Xeon).", "r²SCAN single point in our DFT code (190 atoms): 412 s on 60 vCPUs (AMD EPYC).", "r²SCAN single point in our DFT code (204 atoms): 250 s on 60 vCPUs (Intel Xeon)."]}